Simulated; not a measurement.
{"formula": "SrZn(SeO3)2", "space_group": "P2_1/c", "property": "dielectric response", "method": {"name": "r²SCAN perturbation theory, at 0 K", "program": "dft", "known_error": "In our tests against measurements, in r²SCAN, electronic permittivities of main-group and closed-shell compounds were typically 4% too high (65 crystals), and static ones under 20 were 4% off (85, mostly measured at room temperature)."}, "notes": ["The indices and the reflectance, at normal incidence, hold well below the gap and above the vibrations, and the polarisability is by Clausius and Mossotti's relation. A single permittivity is a mean over directions, and the single index and the reflectance follow from the mean electronic permittivity. The principal indices are listed lowest first, and the birefringence is their spread.", "Tensors have x along a and y in the plane of a and b, and a Born tensor is that of the atom at its site's listed position, with a row for each direction of the field. An element's sites are numbered in the structure's order.", "The listed frequencies are harmonic, at Γ and transverse, with each degenerate set given once. Stability away from Γ wasn't calculated.", "The remaining notes are on the crystal's structure and ground state.", "The gap in r²SCAN is typically 20 to 30% too narrow, by our tests."], "values": {"static_permittivity": 7.31, "electronic_permittivity": 3.05, "ionic_permittivity": 4.26, "refractive_index": 1.75, "principal_refractive_indices": [1.732, 1.747, 1.759], "birefringence": 0.028, "reflectance_below_the_gap": 0.074, "electronic_polarisability_Å3_per_formula_unit": 15.2, "static_permittivity_tensor": [[7.83, 0, -0.27], [0, 7.65, 0], [-0.27, 0, 6.47]], "electronic_permittivity_tensor": [[3.07, 0, -0.04], [0, 3.05, 0], [-0.04, 0, 3.02]], "born_charges_e": [{"site": "Sr", "mean": 2.54, "tensor": [[2.4, -0.1, 0.03], [0.06, 2.57, 0.04], [-0.11, -0.07, 2.64]]}, {"site": "Zn", "mean": 2.21, "tensor": [[2.23, 0.21, -0.37], [-0.17, 2.16, -0.09], [-0.14, 0.13, 2.24]]}, {"site": "Se1", "mean": 2.47, "tensor": [[2.14, 0.43, -0.27], [0.62, 2.27, 0.24], [-0.44, 0.22, 2.99]]}, {"site": "Se2", "mean": 2.5, "tensor": [[3.01, 0.39, 0.42], [0.09, 2.67, -0.51], [0.38, -0.34, 1.82]]}, {"site": "O1", "mean": -1.63, "tensor": [[-1.71, -0.29, 0.64], [0.13, -1.14, -0.38], [1.21, 0.06, -2.04]]}, {"site": "O2", "mean": -1.65, "tensor": [[-2.66, 0.47, 0.24], [0.14, -1.43, 0.04], [-0.29, 0.09, -0.86]]}, {"site": "O3", "mean": -1.56, "tensor": [[-0.94, 0.13, -0.12], [0.35, -1.3, 0.64], [-0.47, 0.2, -2.44]]}, {"site": "O4", "mean": -1.65, "tensor": [[-1.31, 0.78, 0.02], [0.28, -2.34, -0.3], [-0.04, -0.13, -1.29]]}, {"site": "O5", "mean": -1.58, "tensor": [[-1.39, 0.12, -0.46], [0.11, -1.4, 0.87], [-0.12, 0.15, -1.95]]}, {"site": "O6", "mean": -1.65, "tensor": [[-1.77, 0.73, -0.13], [0.34, -2.06, 0.25], [0.03, -0.2, -1.12]]}], "infrared_active_frequencies_cm-1": [47, 53, 61, 69, 77, 89, 91, 103, 104, 110, 118, 119, 123, 127, 140, 146, 150, 160, 164, 171, 174, 176, 185, 187, 193, 205, 208, 256, 258, 295, 319, 331, 343, 352, 353, 392, 392, 420, 421, 475, 483, 491, 499, 511, 512, 669, 680, 700, 701, 733, 755, 768, 772, 796, 798, 853, 865], "permittivity_that_each_adds": [0.03, 0.07, 0.0, 0.03, 0.07, 0.15, 0.0, 0.08, 0.24, 0.04, 0.16, 0.01, 0.2, 0.03, 0.0, 0.07, 0.49, 0.22, 0.07, 0.42, 0.1, 0.0, 0.0, 0.34, 0.08, 0.03, 0.01, 0.0, 0.04, 0.0, 0.11, 0.05, 0.0, 0.0, 0.0, 0.02, 0.13, 0.01, 0.08, 0.06, 0.13, 0.0, 0.08, 0.0, 0.02, 0.17, 0.1, 0.0, 0.09, 0.13, 0.0, 0.01, 0.01, 0.0, 0.01, 0.03, 0.0], "other_optical_frequencies_cm-1": [32, 51, 51, 58, 60, 70, 76, 82, 85, 100, 105, 112, 113, 118, 121, 128, 135, 137, 142, 150, 160, 165, 171, 183, 184, 185, 189, 194, 195, 217, 256, 256, 296, 317, 339, 346, 352, 353, 388, 391, 431, 431, 467, 488, 495, 496, 506, 512, 680, 693, 694, 725, 730, 738, 753, 781, 805, 806, 854, 868], "highest_polar_longitudinal_frequency_cm-1": 877}, "structure": {"cell": {"a": 4.511, "b": 14.936, "c": 10.025, "beta": 111.47}, "sites": [["Sr", "4e", 0.215, 0.1172, 0.4562], ["Zn", "4e", 0.0065, 0.1495, 0.7716], ["Se", "4e", 0.1295, 0.6949, 0.4394], ["Se", "4e", 0.4718, 0.504, 0.7221], ["O", "4e", 0.0828, 0.2113, 0.9506], ["O", "4e", 0.1006, 0.5186, 0.727], ["O", "4e", 0.1589, 0.1839, 0.2211], ["O", "4e", 0.2246, 0.6938, 0.9263], ["O", "4e", 0.3326, 0.5363, 0.1099], ["O", "4e", 0.4192, 0.115, 0.752]], "relaxed_in": "r²SCAN", "starting_structure": "a measured one from the Crystallography Open Database"}, "ground_state": {"method": "r²SCAN", "program": "dft", "energy_above_hull_meV_per_atom": 0, "magnetic_order": "none"}, "notes_on_the_results": {"notes": ["Of the 4.26 that the ions add to the mean permittivity, 0.49 comes from the vibration at 150 cm⁻¹ (kinetic energy 44% O, 41% Sr and 11% Se), 0.42 from that at 171 cm⁻¹ (36% Zn, 26% O, 21% Se and 17% Sr) and 0.34 from that at 187 cm⁻¹ (51% O, 24% Sr and 16% Se). The lowest vibration that adds 0.1 or more is at 89 cm⁻¹ (38% Se, 33% O and 22% Sr), and adds 0.15. The polar vibrations' mean frequency, weighted by what each adds and taken over inverse squares, is 156 cm⁻¹. That leaves out those under 69 cm⁻¹, which together add only 0.10.", "The lowest optical vibration's kinetic energy is 39% Se, 27% Zn, 21% O and 13% Sr, and the highest one's 86% O and 14% Se.", "The structure's symmetry forbids piezoelectricity."]}, "run_times": {"this_property": ["r²SCAN DFPT Γ-point phonons, permittivity and Born charges with their ground state (40 atoms, 16 k-points, further k-points of its own for the field's response): 3.3 min on 16 vCPUs (AMD EPYC)."]}}